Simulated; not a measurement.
{"formula": "TaNiRuPt", "space_group": "Pmmm", "property": "magnetic ground state among collinear orders", "method": {"name": "r²SCAN", "program": "dft", "known_error": "On metals of V to Ni other than oxides and halides in our tests, it told rightly whether a magnet has a net moment or is an antiferromagnet in 82 of 96, made strong magnets' net moments 14% too large on average, and gave moments to 13 of 22 that have no magnetic order. Its competing phases and elements may have used any of our builds. Put on one zero, their energies agreed within 0.13 meV per atom in nine of ten, but about one magnetic run in fifty ended in another state."}, "notes": ["The moments are spins alone, and a site's is that within a sphere whose radius is about 0.4 of its atom's shortest bond.", "The values with spin–orbit coupling rest on a further run, with no atom moved and the spins started along c. All the others leave it out.", "Moments that are too large can reverse the polarisation's sign, as they do in iron.", "In our tests r²SCAN made most magnetic metals' net moments too large, a few by over half. A weak moment can be several times too large, and even a large one may not be real."], "caution": "Some of these results are doubtful; see the notes after them.", "values": {"magnetic_order": "ferromagnetic", "kind_of_order_is_decided_in_this_method": true, "net_moment_μB_per_formula_unit": 0.7, "magnetisation_T": 0.14, "site_moments_μB": {"Ta": -0.08, "Ni": 0.49, "Ru": 0.28, "Pt": 0.12}, "spin_polarisation_at_fermi_level_percent": -40, "with_spin_orbit": {"sizes_of_spin_moments_μB": {"Ni": 0.49, "Ru": 0.27}, "net_spin_moment_μB_per_formula_unit": 0.7}, "without_it_on_the_same_k_points": {"sizes_of_spin_moments_μB": {"Ni": 0.49, "Ru": 0.28}, "net_spin_moment_μB_per_formula_unit": 0.7}, "list_of_orders": [{"order": "parallel spins", "energy_meV_per_magnetic_atom": 0}, {"order": "spins opposed in all of the Ni–Ni pairs at 3.71 Å and all at 4.02 Å (0.4 μB on Ni and no moment on Ru)", "energy_meV_per_magnetic_atom": 13.3}, {"order": "spins opposed in all of the Ni–Ni pairs at 3.71 Å and none at 4.02 Å (0.2 μB on Ni and no moment on Ru)", "energy_meV_per_magnetic_atom": 16.2}, {"order": "no moments", "energy_meV_per_magnetic_atom": 17.7}]}, "structure": {"cell": {"a": 3.709, "b": 3.775, "c": 4.02}, "sites": [["Ta", "1a", 0, 0, 0], ["Ni", "1g", 0, 0.5, 0.5], ["Ru", "1f", 0.5, 0.5, 0], ["Pt", "1d", 0.5, 0, 0.5]], "relaxed_in": "r²SCAN", "starting_structure": "a calculated one from the Alexandria database"}, "ground_state": {"method": "r²SCAN", "program": "dft", "energy_above_hull_meV_per_atom": 12}, "notes_on_the_results": {"notes": ["By their coarse meshes of k-points, the list's energies can be several meV off.", "The polarisation is averaged over about 0.1 eV, and is negative since it favours the minority spin.", "DFT often gives a metal weak moments that the real one lacks, so this one's may not be real.", "This is the lowest state found from 11 collinear starts. The list's distances and energies, per Ni or Ru atom, are from rougher runs with fewer k-points, on the structure relaxed from parallel spins. With the two compared states relaxed and with the full k-points, the best other state lies 12.3 meV per Ni or Ru atom higher."]}}